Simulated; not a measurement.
{"formula": "K2MnU2Te6", "space_group": "C2/m", "property": "orbital make-up of the electronic states", "method": {"name": "r²SCAN+rVV10, with Löwdin's projections of the states", "program": "our DFT code", "known_error": "In our tests on 61 crystals, our DFT code and VASP agreed within 0.05 eV on a centre and 1 point on a share nine times in ten, but another choice of orbitals often changes a share by 10 to 60% of itself, and typically moves a centre by 0.1 eV, or by 0.3 for an early metal's d and 0.7 for a metal's p."}, "notes": ["Our DFT code projects the states on free atoms' orbitals, made orthogonal by Löwdin's method, and our own script averages over energy, so counts and shares are approximate.", "A shell's centre is the mean energy of the middle 80% of its filled states, over all its element's atoms, and its marks are the means around their 10% and 90% points. Its count includes its share of the bonds, so a formally empty shell has one too.", "Energies are from the Fermi level, and states are counted down to −12 eV, or −17 for K 3p, U 6d, Te 5s and Te 5p. A shell may have gaps between its marks, so its centre is a mean and needn't be a level. Weight in a distant band can pull a mark far out, and the centre too.", "In reality the 5f states of U are much changed by spin–orbit coupling and by correlation, which are left out, so their figures are only a rough guide.", "Densities of states are of both spins, and are converged to about 5%, except beside narrow peaks and in dips. Those at the Fermi level are averaged over about 0.1 eV, so beside a steep edge they take in its tail.", "The empty d shell of K isn't projected on, though those of Ca, Sr and Ba are. So the other atoms' figures take in part of that weight, and can read up to about a fifth higher than they would beside one of those three.", "The rest of the states lies in shells that aren't named, such as most elements' outer s, or in no orbital, as between the atoms. Most metals' empty p shells aren't projected on, so their neighbours' counts and shares take in part of that weight.", "The d shell of U is wide enough to take in part of the neighbours' states, so its weight in the filled states and at the Fermi level can be too high.", "These states are calculated without spin–orbit coupling, which would split Te 5p.", "The remaining notes are on the crystal's structure and ground state.", "A partly filled 5f shell has several states in r²SCAN, and a calculation can end in one that is up to 0.1 eV per atom above the lowest, with another gap and another ranking of the magnetic orders. In our tests, r²SCAN's volumes for metals with moments on uranium ran from 4% too small to 7% too large.", "DFT can miss strong correlation in the 5f bands of uranium, so the real states at the Fermi level may be quite different.", "r²SCAN+rVV10 can give a metal moments that are too large, or that the real one lacks, and can choose the wrong order."], "caution": "The crystal's structure or ground state is in some doubt; see the notes after the results.", "values": {"filled_shells": {"K 3p": {"electrons_per_atom": 6.0, "centre_eV": -14.41, "lower_mark_eV": -14.5, "upper_mark_eV": -14.4}, "Mn 3d": {"electrons_per_atom": 5.4, "centre_eV": -3.56, "lower_mark_eV": -4.0, "upper_mark_eV": -1.8}, "U 6d": {"electrons_per_atom": 2.4, "centre_eV": null, "lower_mark_eV": null, "upper_mark_eV": -1.4}, "U 5f": {"electrons_per_atom": 2.9, "centre_eV": -0.83, "lower_mark_eV": -1.9, "upper_mark_eV": -0.2}, "Te 5s": {"electrons_per_atom": 1.7, "centre_eV": -10.68, "lower_mark_eV": -11.1, "upper_mark_eV": -9.5}, "Te 5p": {"electrons_per_atom": 4.6, "centre_eV": -2.26, "lower_mark_eV": -3.6, "upper_mark_eV": -1.2}}, "states_at_the_fermi_level_per_eV_per_atom": 0.18, "mean_states_per_eV_per_atom_in_ranges_from_the_fermi_level": {"−1.5 to 0 eV": 0.7, "−0.3 to 0 eV": 0.29, "0 to 0.3 eV": 0.25, "0 to 1.5 eV": 0.62}, "shares_at_the_fermi_level_percent": {"U 5f": 74, "Te 5p": 16, "U 6d": 6, "Te 5s": 1, "Mn 3d": 1, "the rest": 2}, "states_at_the_fermi_level_per_eV_per_atom_of_its_element": {"Mn 3d": 0.013, "U 6d": 0.059, "U 5f": 0.71, "Te 5s": 0.003, "Te 5p": 0.053}}, "structure": {"cell": {"a": 7.533, "b": 12.991, "c": 8.628, "beta": 107.23}, "sites": [["K", "4g", 0, 0.1699, 0], ["Mn", "2c", 0, 0, 0.5], ["U", "4h", 0, 0.3321, 0.5], ["Te", "4i", 0.2578, 0, 0.2924], ["Te", "8j", 0.2342, 0.1596, 0.7064]], "relaxed_in": "r²SCAN+rVV10", "starting_structure": "a calculated one from the Alexandria database"}, "ground_state": {"method": "r²SCAN+rVV10", "program": "our DFT code", "energy_above_hull_meV_per_atom": 59, "magnetic_order": "ferromagnetic", "kind_of_order_is_decided_in_this_method": false}, "notes_on_the_results": {"notes": ["Part of U 6d lies far down, among the s bands, which pull its lower mark down to −10.7 eV, and can pull its centre too, which comes out at −3.54 eV, so neither is given as a value.", "Within 1.5 eV of the Fermi level the density of states, per eV and atom and averaged over about 0.1 eV, is highest (1.88) at the upper end of that range. Within 1.5 eV of the Fermi level it is lowest (0.18) at the Fermi level.", "The remaining notes are on the crystal's structure and ground state.", "The ground state's moments on uranium are the spins alone, without the orbital moments that spin–orbit coupling brings. The real moments on uranium, and their order, may be quite different, and in many such metals they vanish.", "The magnetic order is undecided, since the lowest states are too close to rank with confidence.", "The ground state's bands, in r²SCAN+rVV10, touch or overlap only slightly, and that functional can close a real gap."]}, "run_times": {"this_property": ["Our DFT code, r²SCAN+rVV10 single point with density of states (11 atoms, 180 k-points, 968-point k-mesh for the density of states, spin-polarised): 8.5 min on 16 vCPUs (Intel Xeon)."]}}